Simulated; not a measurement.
{"series": "The coherent twin boundary on (1 1 1) in fcc Rh, by biaxial strain", "what_changes": "the biaxial strain", "about": "These values are gathered from the members' own records, and the series may have further members that aren't given here. A pair of members is compared in the methods that have both. The methods disagree on it if two put it in opposite orders, each by more than any stated margin, and it's otherwise too close to tell if one is within that margin. Signs are counted likewise. A percentage is null where the mean size is within the margin. Agreement between methods doesn't show that they're right.", "quantities": [{"quantity": "the fault's energy, in mJ/m²", "methods_and_checks": [{"for": ["−2% of biaxial strain", "+2% of biaxial strain"], "about": "r²SCAN relaxed a member in the DFT code, with plane waves and PAW, and any other functional is a single point on that structure, scaled to its own volume but for HSE06 and TASK. The strain lies in the fault's plane, and the crystal is free along the normal. Against measured intrinsic faults in eight fcc metals, three of them from compilations, the median error was 7% (11 mJ/m²) in r²SCAN, 9% in PBEsol and 21% in RPBE. Other stackings weren't checked, nor any hcp metal but Co. The effect of strain or of carriers hasn't been checked against measurements."}, {"for": ["none"], "about": "r²SCAN relaxed a member in the DFT code, with plane waves and PAW, and any other functional is a single point on that structure, scaled to its own volume but for HSE06 and TASK. Against measured intrinsic faults in eight fcc metals, three of them from compilations, the median error was 7% (11 mJ/m²) in r²SCAN, 9% in PBEsol and 21% in RPBE. Other stackings weren't checked, nor any hcp metal but Co."}], "members": [{"member": "−2% of biaxial strain", "r2SCAN": 124.0, "PBEsol": 116.0, "RPBE": 100.0, "LDA": 121.0}, {"member": "none", "r2SCAN": 118.0, "PBEsol": 107.0, "RPBE": 92.5, "LDA": 112.0}, {"member": "+2% of biaxial strain", "r2SCAN": 97.2, "PBEsol": 85.3, "RPBE": 73.7, "LDA": 89.6}], "agreement": {"margin": 2.0, "all methods": {"on_each_member's_sign": {"agree": 3, "disagree": 0}, "on_each_pair's_order": {"agree": 3, "disagree": 0}}, "PBEsol against r2SCAN": {"on_each_member's_sign": {"agree": 3, "disagree": 0}, "on_each_pair's_order": {"agree": 3, "disagree": 0}, "mean_difference": -10.3, "mean_absolute_difference_as_percent_of_the_mean_size": 9.1, "mean_absolute_difference_in_changes_between_members_as_percent_of_their_mean_size": 14.6}, "RPBE against r2SCAN": {"on_each_member's_sign": {"agree": 3, "disagree": 0}, "on_each_pair's_order": {"agree": 3, "disagree": 0}, "mean_difference": -24.3, "mean_absolute_difference_as_percent_of_the_mean_size": 21.5, "mean_absolute_difference_in_changes_between_members_as_percent_of_their_mean_size": 7.5}, "LDA against r2SCAN": {"on_each_member's_sign": {"agree": 3, "disagree": 0}, "on_each_pair's_order": {"agree": 3, "disagree": 0}, "mean_difference": -5.53, "mean_absolute_difference_as_percent_of_the_mean_size": 4.9, "mean_absolute_difference_in_changes_between_members_as_percent_of_their_mean_size": 17.2}}}]}